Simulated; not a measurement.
{"material": "amorphous SiO₂/largely crystalline HfO₂ with an oxide layer of 75% Ba and 25% Gd", "family": "dipole layers between amorphous silica and largely crystalline hafnia", "design": {"dopant": "Gd", "codopant": "Ba", "share": 75}, "added_cations_1e14_per_cm2": {"Ba": 5.44, "Gd": 1.81}, "method": "Learned potentials made this structure. NEP89 quenched the two films, and PET-MAD relaxed them, and then, with every mass set to 25 u, melted the middle of the stack at 5000 K, held it at 3200 K for 4.5 ps, cooled it to 1400 K in 9 ps and then to 100 K, and relaxed it. r²SCAN in VASP at 420 eV (PAW, Γ point, dipole correction) then relaxed it for up to 12 steps, towards 0.12 eV/Å. Atoms tagged 0 stayed where the potentials put them, and those tagged 2 moved as one body. A threshold shift is the vacuum step of a blank, which is the same stack with a layer of HfO₂, less this stack's. The learned potential is poor for open 4f shells, so it melted Y in place of Gd, and only the DFT relaxation tells the two apart. There Gd is trivalent, with its 4f electrons held in the core, so their levels are left out of the gap. Our DFT code has no PAW file of Eu, Gd or Yb with 4f in the core, so VASP calculated these cells. The undoped ones are our DFT code's.", "check_against_measurements": "This method missed its check: for six elements, differences between mean shifts were 0.32 V off, where 0.25 was allowed and predicting no change gives 0.44. That supports a large change's direction, and not its size. The other quantities are unchecked. No measured shift was compared for Ba. Measured with Gd alone, in other stacks: about −0.35 V from a cap of unknown dose, though +0.11 V without the gate's silicon overlayer (Caraveo-Frescas et al., Applied Physics Letters, 2012).", "limits": "There is no silicon channel, gate metal or fixed charge, and the layer was put at the interface by hand. The potentials have no explicit long-range electrostatics. PET-MAD's energies favour large dipoles more than r²SCAN's do, so it probably exaggerates differences between layers. The slab's free faces can set its gap. The melt's height is fixed by an assumed volume for each oxide, which the added thickness mostly repeats.", "note": "This is one small glass. Its step scatters from glass to glass by 0.6 to 1.2 V, depending on the layer, so only the mean of many is a prediction. A state's shares are of its weight inside VASP's PAW spheres, and another division would give other shares.", "zero_of_the_shifts": "The blank only adds HfO₂ to HfO₂, which should shift nothing, yet its vacuum step lies 0.26 ± 0.05 V from that of the stack with no layer, for an unknown cause. So the zero of these shifts is unsure by about that much, and those from the blank were mostly more negative than the measured ones.", "threshold_shift_of_all_cells_V": {"mean": -1.005, "standard_error": 0.079, "cells": 126, "mean_from_the_stack_with_no_layer": -0.74}, "r2SCAN": {"vacuum_step_hafnia_less_silica_eV": -1.302, "slab_gap_eV": 4.242, "highest_filled_state_shares": {"O": 0.92, "Si": 0.0, "Hf": 0.02, "Ba": 0.01, "Gd": 0.06}, "lowest_empty_state_shares": {"O": 0.15, "Si": 0.0, "Hf": 0.85, "Ba": 0.0, "Gd": 0.0}, "threshold_shift_V": 0.286, "largest_force_left_eV_per_angstrom": 0.755, "dopants": {"Ba": {"effective_coordination_number": 5.64, "oxygen_bond_angstrom": 2.712, "share_of_its_oxygens_on_Si": 0.37, "share_of_its_oxygens_on_Hf": 0.63}, "Gd": {"effective_coordination_number": 5.92, "oxygen_bond_angstrom": 2.297, "share_of_its_oxygens_on_Si": 0.55, "share_of_its_oxygens_on_Hf": 0.45}}, "Si_O_Si_bridges": 44, "oxygens_on_one_Si": 8, "O_O_bonds": 0}, "structure_from_the_learned_potentials": {"cell_angstrom": [10.5, 10.5, 30.0], "elements": "O Si O O O Si Si Si Si O O Si O O O O Si O O O O O O Si O Si O O O O O Si O O O O Si O O Si O O Si O Si Si O O O Si Si Si Si O Si Si O Si O O O Si Si O O O O O O O O O O Hf O O O Hf Hf Hf O O O Hf O O O O Hf Hf Hf Hf O Hf Hf O O O O O Hf Hf O O O Hf Hf Hf O O O O O O O Hf O O O O O O O Hf O O Hf Hf Hf O O Hf O O O O Hf O O O O O O Hf Ba O Ba O O O O O Ba O Ba Ba Gd O Gd Ba O", "tags": "10011101111111000001100011010111011110101011100001010001110100000111000122221112212121111111212211222121222122221112111221121212211122112211221211111111111111111", "positions_angstrom": [[3.002, 8.721, 11.459], [4.524, 10.298, 6.054], [1.972, 4.996, 6.6], [3.457, 0.179, 10.016], [1.892, 4.448, 11.174], [4.594, 3.799, 12.67], [3.104, 3.962, 7.17], [8.198, 6.506, 11.187], [6.238, 8.678, 10.946], [0.529, 8.29, 10.786], [8.542, 6.387, 12.722], [0.433, 9.273, 12.068], [3.735, 0.404, 12.771], [7.402, 3.049, 10.77], [4.598, 0.019, 7.692], [3.506, 0.895, 5.391], [0.924, 6.164, 7.066], [7.426, 4.479, 6.447], [9.435, 8.549, 8.764], [1.242, 5.473, 13.759], [5.461, 8.944, 9.592], [1.912, 10.171, 6.996], [0.801, 6.593, 8.635], [9.848, 1.529, 6.398], [0.802, 8.694, 13.496], [4.444, 6.277, 14.392], [3.828, 8.836, 5.83], [8.136, 1.386, 12.485], [4.62, 3.964, 6.503], [3.114, 3.529, 13.324], [3.551, 6.36, 10.637], [10.345, 7.47, 9.591], [3.237, 8.404, 8.349], [5.71, 2.626, 12.826], [5.486, 7.372, 14.953], [3.389, 7.005, 13.353], [2.922, 10.354, 11.541], [7.57, 10.186, 7.648], [8.008, 3.641, 13.503], [2.565, 8.672, 6.874], [9.346, 9.727, 12.275], [9.697, 3.078, 6.805], [7.287, 2.79, 12.387], [5.38, 7.778, 11.963], [3.781, 7.403, 11.84], [2.15, 1.126, 6.274], [9.974, 0.565, 7.712], [9.91, 5.659, 6.682], [6.497, 2.114, 7.035], [3.244, 4.801, 10.282], [7.138, 0.727, 6.464], [8.226, 0.113, 11.506], [8.919, 4.444, 7.153], [8.658, 4.427, 8.772], [4.135, 9.626, 8.977], [7.316, 4.263, 9.698], [7.664, 7.983, 10.759], [1.656, 4.18, 12.812], [6.092, 4.233, 8.65], [1.3, 0.109, 11.69], [2.488, 2.455, 7.17], [8.942, 10.105, 8.53], [6.124, 3.7, 7.106], [1.508, 7.546, 6.392], [8.492, 1.073, 5.619], [7.045, 5.525, 10.658], [8.64, 0.296, 9.973], [9.508, 6.305, 10.302], [3.309, 4.565, 8.636], [6.03, 0.002, 5.518], [0.724, 1.404, 5.541], [4.416, 3.966, 11.056], [3.695, 2.643, 22.791], [5.445, 3.759, 23.072], [0.198, 5.17, 22.59], [5.438, 5.13, 24.541], [9.388, 6.442, 19.711], [7.884, 7.8, 19.75], [7.091, 4.472, 20.247], [7.198, 1.176, 24.182], [7.195, 10.42, 22.6], [4.971, 0.84, 20.233], [1.944, 10.38, 24.554], [6.93, 0.502, 20.515], [7.192, 7.894, 22.783], [5.728, 9.05, 20.987], [1.896, 9.309, 20.972], [0.698, 1.265, 19.159], [1.766, 7.853, 18.702], [3.867, 9.625, 20.376], [0.225, 5.098, 20.461], [9.151, 2.511, 18.976], [3.683, 5.17, 22.591], [9.425, 5.676, 17.425], [8.948, 3.758, 23.075], [8.942, 5.133, 24.542], [0.068, 4.058, 18.749], [5.223, 4.119, 20.924], [8.95, 10.381, 24.552], [5.445, 10.381, 24.555], [5.442, 9.011, 23.082], [3.559, 5.65, 20.46], [3.692, 10.419, 22.598], [0.858, 6.492, 17.506], [0.197, 2.643, 22.793], [3.688, 6.421, 24.176], [1.945, 3.761, 23.079], [0.064, 10.322, 20.485], [0.197, 10.421, 22.594], [0.191, 7.895, 22.786], [5.449, 2.323, 24.602], [1.937, 7.574, 24.605], [8.984, 3.936, 20.94], [3.671, 4.894, 18.708], [2.047, 1.381, 16.276], [3.696, 1.174, 24.182], [9.842, 4.179, 16.13], [9.43, 6.697, 15.542], [9.085, 1.216, 17.471], [1.948, 2.323, 24.609], [5.443, 7.571, 24.604], [0.18, 9.125, 18.828], [7.123, 2.416, 19.633], [7.19, 6.424, 24.171], [2.189, 8.727, 16.815], [7.188, 5.169, 22.586], [1.234, 0.067, 17.44], [8.943, 9.011, 23.078], [0.197, 1.172, 24.182], [1.664, 6.519, 20.276], [7.374, 9.777, 18.989], [8.446, 9.773, 17.201], [7.199, 2.644, 22.788], [8.938, 7.573, 24.603], [9.005, 1.126, 20.518], [2.046, 4.1, 20.953], [1.941, 9.011, 23.079], [3.69, 7.894, 22.792], [3.742, 7.671, 19.484], [3.653, 5.715, 15.665], [1.942, 5.131, 24.552], [8.946, 2.324, 24.609], [8.974, 9.032, 20.995], [0.191, 6.425, 24.176], [4.228, 0.04, 15.042], [10.24, 9.658, 16.165], [9.758, 1.529, 14.67], [5.158, 5.116, 13.455], [8.14, 7.646, 17.737], [2.896, 10.217, 18.712], [7.167, 10.094, 15.844], [0.436, 3.198, 13.177], [3.285, 2.423, 19.421], [6.486, 6.39, 19.895], [7.653, 8.255, 14.117], [5.307, 6.653, 17.465], [0.919, 7.65, 15.328], [7.949, 4.477, 18.352], [9.578, 4.972, 14.06], [1.972, 4.048, 16.389], [6.708, 10.034, 11.711]]}, "structure_after_r2SCAN": {"cell_angstrom": [10.5, 10.5, 30.0], "elements": "O Si O O O Si Si Si Si O O Si O O O O Si O O O O O O Si O Si O O O O O Si O O O O Si O O Si O O Si O Si Si O O O Si Si Si Si O Si Si O Si O O O Si Si O O O O O O O O O O Hf O O O Hf Hf Hf O O O Hf O O O O Hf Hf Hf Hf O Hf Hf O O O O O Hf Hf O O O Hf Hf Hf O O O O O O O Hf O O O O O O O Hf O O Hf Hf Hf O O Hf O O O O Hf O O O O O O Hf Ba O Ba O O O O O Ba O Ba Ba Gd O Gd Ba O", "tags": "10011101111111000001100011010111011110101011100001010001110100000111000122221112212121111111212211222121222122221112111221121212211122112211221211111111111111111", "positions_angstrom": [[3.008, 8.636, 11.439], [4.524, 10.298, 6.054], [1.972, 4.996, 6.6], [3.455, 0.149, 10.047], [1.988, 4.295, 11.086], [4.691, 3.752, 12.616], [3.104, 3.962, 7.17], [8.18, 6.546, 11.177], [6.277, 8.758, 10.991], [0.592, 8.426, 10.662], [8.455, 6.178, 12.672], [0.473, 9.242, 12.041], [3.941, 0.248, 12.785], [7.474, 3.337, 10.923], [4.598, 0.019, 7.692], [3.506, 0.895, 5.391], [0.924, 6.164, 7.066], [7.426, 4.479, 6.447], [9.435, 8.549, 8.764], [1.492, 5.379, 13.601], [5.481, 8.976, 9.624], [1.912, 10.171, 6.996], [0.801, 6.593, 8.635], [9.848, 1.529, 6.398], [0.64, 8.36, 13.349], [4.687, 6.304, 14.383], [3.828, 8.836, 5.83], [8.258, 1.483, 12.41], [4.62, 3.964, 6.503], [3.229, 3.392, 13.25], [3.633, 6.257, 10.781], [10.373, 7.501, 9.582], [3.237, 8.404, 8.349], [5.834, 2.634, 12.874], [5.917, 7.244, 14.875], [3.551, 7.168, 13.5], [3.023, 10.275, 11.601], [7.57, 10.186, 7.648], [8.122, 3.546, 13.726], [2.565, 8.672, 6.874], [9.427, 9.82, 12.248], [9.697, 3.078, 6.805], [7.404, 2.874, 12.492], [5.429, 7.842, 11.995], [3.861, 7.384, 11.903], [2.15, 1.126, 6.274], [9.974, 0.565, 7.712], [9.91, 5.659, 6.682], [6.497, 2.114, 7.035], [3.336, 4.738, 10.272], [7.138, 0.727, 6.464], [8.277, 0.178, 11.491], [8.919, 4.444, 7.153], [8.658, 4.427, 8.772], [4.135, 9.626, 8.977], [7.309, 4.369, 9.697], [7.739, 8.087, 10.91], [1.787, 4.031, 12.711], [6.092, 4.233, 8.65], [1.426, 0.057, 11.889], [2.488, 2.455, 7.17], [8.942, 10.105, 8.53], [6.124, 3.7, 7.106], [1.508, 7.546, 6.392], [8.492, 1.073, 5.619], [7.013, 5.756, 10.431], [8.656, 0.334, 9.949], [9.553, 6.376, 10.372], [3.309, 4.565, 8.636], [6.03, 0.002, 5.518], [0.724, 1.404, 5.541], [4.529, 3.881, 10.996], [4.473, 2.362, 22.565], [6.223, 3.478, 22.846], [0.976, 4.888, 22.364], [6.216, 4.849, 24.315], [9.873, 6.127, 19.756], [8.396, 7.62, 19.736], [7.864, 4.302, 20.074], [7.976, 0.895, 23.956], [7.974, 10.139, 22.374], [5.706, 0.518, 19.988], [2.722, 10.099, 24.328], [7.676, 0.372, 20.349], [7.971, 7.612, 22.556], [6.51, 8.725, 20.76], [2.674, 9.021, 20.764], [1.435, 1.013, 19.035], [2.543, 7.62, 18.4], [4.63, 9.297, 20.127], [0.939, 4.914, 20.249], [9.989, 2.2, 18.942], [4.462, 4.889, 22.364], [9.945, 5.574, 17.317], [9.727, 3.477, 22.849], [9.72, 4.852, 24.316], [0.692, 3.89, 18.542], [6.022, 3.802, 20.724], [9.729, 10.1, 24.326], [6.224, 10.1, 24.329], [6.221, 8.73, 22.856], [4.319, 5.369, 20.219], [4.47, 10.138, 22.372], [1.388, 6.349, 17.305], [0.976, 2.362, 22.567], [4.467, 6.14, 23.95], [2.724, 3.48, 22.852], [0.822, 9.999, 20.302], [0.975, 10.14, 22.368], [0.97, 7.614, 22.56], [6.227, 2.042, 24.375], [2.716, 7.292, 24.379], [9.769, 3.617, 20.728], [4.434, 4.564, 18.502], [2.885, 1.165, 16.263], [4.475, 0.893, 23.956], [10.261, 4.042, 15.977], [9.833, 6.598, 15.475], [9.838, 0.96, 17.408], [2.726, 2.042, 24.383], [6.221, 7.29, 24.378], [0.946, 8.872, 18.618], [7.95, 2.196, 19.44], [7.968, 6.143, 23.945], [2.82, 8.568, 16.519], [7.966, 4.888, 22.36], [1.897, -0.155, 17.25], [9.722, 8.73, 22.852], [0.976, 0.891, 23.956], [2.4, 6.253, 19.944], [8.133, 9.612, 18.897], [9.173, 9.502, 17.13], [7.978, 2.363, 22.562], [9.717, 7.292, 24.376], [9.786, 0.818, 20.417], [2.791, 3.856, 20.732], [2.719, 8.73, 22.853], [4.469, 7.613, 22.565], [4.498, 7.377, 19.208], [3.936, 5.728, 15.668], [2.72, 4.85, 24.326], [9.725, 2.043, 24.382], [9.752, 8.728, 20.801], [0.969, 6.144, 23.949], [4.758, -0.481, 14.95], [10.898, 9.508, 16.012], [9.799, 1.493, 14.721], [5.172, 5.14, 13.32], [8.748, 7.432, 17.733], [3.584, 9.851, 18.494], [7.93, 9.991, 15.784], [0.542, 3.103, 13.093], [4.02, 2.127, 19.193], [7.02, 6.15, 19.835], [8.183, 8.184, 14.057], [6.214, 5.974, 17.259], [1.459, 7.424, 15.116], [8.402, 4.476, 18.12], [9.789, 4.921, 13.982], [2.41, 3.811, 16.234], [6.742, 10.15, 11.704]]}, "run_times": ["melt and quench of 2 cells with the learned potential PET-MAD, 64 runs (161 atoms): 1,948 to 7,378 s each on 4 vCPUs (AMD EPYC, Intel Xeon).", "r²SCAN relaxation in VASP, 126 runs (161 atoms): 1,208 to 7,001 s each on 16 vCPUs (AMD EPYC, Intel Xeon).", "HSE06 single point in VASP, 4 runs (161 atoms): 1,937 to 2,268 s each on 16 vCPUs (AMD EPYC)."]}